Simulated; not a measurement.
{"series": "Core levels after adsorption of the compounds MCp2 on amorphous InGaZnO₄ with 6.9 OH per nm²", "what_changes": "the central atom M", "about": "These values are gathered from the members' own records, and the series may have further members that aren't given here. A pair of members is compared in the methods that have both. The methods disagree on it if two put it in opposite orders, each by more than any stated margin, and it's otherwise too close to tell if one is within that margin. Signs are counted likewise. A percentage is null where the mean size is within the margin. Agreement between methods doesn't show that they're right.", "quantities": [{"quantity": "shift of the named atom's line from the free molecule's, in eV", "methods_and_checks": ["Plane-wave PAW DFT in VASP 6.6.1, as the difference of total energies with and without a core hole, corrected on a surface for the hole's periodic images. Each functional takes the same structure, which r²SCAN+rVV10 in our DFT code relaxed, mostly from a learned potential's proposal. Each element's binding energies are tied to one measured line, so the functionals' agreement on their size shows little, and it's their changes between members that test them. The runs have a frozen core, and on our test molecules r²SCAN's 2p shifts of Al, Si, P and S were on average 6 to 7% larger than all-electron PySCF's, by up to 0.6 eV, and some metals' were off by as large a share or more. A small shift whose initial- and final-state parts nearly cancel can be off by a larger one. A member with unlike atoms of an element gives the sort that its note names. Unless the quantity names an element, that atom can be of another element from one member to the next, as the one that binds comes first. Outside metals each face has its own zero, its vacuum level, so a change of binding energy between faces includes that of their potentials, and spectra wouldn't show it as it stands. Members can differ in their site and coverage, and their own records have the known errors."], "members": [{"member": "MgCp2", "note": "2p3/2 of Mg in MgCp2, bonded to 6 C, and to 2 O of the surface; counted from free MgCp2's Mg bonded to 10 C; its own record has a doubt; its sort is unchecked against measurements", "r²SCAN": -1.36, "HSE06": -1.24, "PBEsol": -1.43}, {"member": "RuCp2", "note": "3d5/2 of Ru in RuCp2 (which has no bond to the surface), bonded to 10 C; counted from free RuCp2's Ru bonded to 10 C; its sort is unchecked against measurements", "r²SCAN": -0.41, "HSE06": -0.38, "PBEsol": -0.48}], "agreement": {"margin": 0.1, "all methods": {"on_each_member's_sign": {"agree": 2, "disagree": 0}, "on_each_pair's_order": {"agree": 1, "disagree": 0}}, "HSE06 against r²SCAN": {"on_each_member's_sign": {"agree": 2, "disagree": 0}, "on_each_pair's_order": {"agree": 1, "disagree": 0}, "mean_difference": 0.075, "mean_absolute_difference_as_percent_of_the_mean_size": 8.5, "mean_absolute_difference_in_changes_between_members_as_percent_of_their_mean_size": 9.5}, "PBEsol against r²SCAN": {"on_each_member's_sign": {"agree": 2, "disagree": 0}, "on_each_pair's_order": {"agree": 1, "disagree": 0}, "mean_difference": -0.07, "mean_absolute_difference_as_percent_of_the_mean_size": 7.9, "mean_absolute_difference_in_changes_between_members_as_percent_of_their_mean_size": 0.0}}}, {"quantity": "C 1s binding energy from the clean face's vacuum level, in eV", "methods_and_checks": ["Plane-wave PAW DFT in VASP 6.6.1, as the difference of total energies with and without a core hole, corrected on a surface for the hole's periodic images. Each functional takes the same structure, which r²SCAN+rVV10 in our DFT code relaxed, mostly from a learned potential's proposal. Each element's binding energies are tied to one measured line, so the functionals' agreement on their size shows little, and it's their changes between members that test them. The runs have a frozen core, and on our test molecules r²SCAN's 2p shifts of Al, Si, P and S were on average 6 to 7% larger than all-electron PySCF's, by up to 0.6 eV, and some metals' were off by as large a share or more. A small shift whose initial- and final-state parts nearly cancel can be off by a larger one. A member with unlike atoms of an element gives the sort that its note names. Unless the quantity names an element, that atom can be of another element from one member to the next, as the one that binds comes first. Outside metals each face has its own zero, its vacuum level, so a change of binding energy between faces includes that of their potentials, and spectra wouldn't show it as it stands. Members can differ in their site and coverage, and their own records have the known errors."], "members": [{"member": "MgCp2", "note": "1s of C in MgCp2, bonded to H and 2 C, and to In of the surface; its own record has a doubt; its sort is unchecked against measurements", "r²SCAN": 289.0, "HSE06": 289.08, "PBEsol": 289.09}, {"member": "RuCp2", "note": "1s of C in RuCp2 (which has no bond to the surface), bonded to H, 2 C and Ru; its sort is unchecked against measurements", "r²SCAN": 289.6, "HSE06": 289.71, "PBEsol": 289.66}], "agreement": {"margin": 0.1, "all methods": {"on_each_member's_sign": {"agree": 2, "disagree": 0}, "on_each_pair's_order": {"agree": 1, "disagree": 0}}, "HSE06 against r²SCAN": {"on_each_member's_sign": {"agree": 2, "disagree": 0}, "on_each_pair's_order": {"agree": 1, "disagree": 0}, "mean_difference": 0.095, "mean_absolute_difference_as_percent_of_the_mean_size": 0.0, "mean_absolute_difference_in_changes_between_members_as_percent_of_their_mean_size": 5.0}, "PBEsol against r²SCAN": {"on_each_member's_sign": {"agree": 2, "disagree": 0}, "on_each_pair's_order": {"agree": 1, "disagree": 0}, "mean_difference": 0.075, "mean_absolute_difference_as_percent_of_the_mean_size": 0.0, "mean_absolute_difference_in_changes_between_members_as_percent_of_their_mean_size": 5.0}}}]}